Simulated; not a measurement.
{"formula": "ZrVF6", "space_group": "Fm-3m", "property": "orbital make-up of the electronic states", "method": {"name": "r²SCAN+U (U = 1 eV on V), with Löwdin's projections of the states", "program": "our DFT code", "known_error": "In our tests on eleven compounds of Cr to Ni, VASP's U, which acts on other orbitals than our DFT code's, gave the d states 1 to 9 points more of the valence edge, in one made the lowest empty state another band's, and moved the d states' centre up by up to 0.4 eV and the anion's p down by up to 0.6 in the five where those were compared, while another choice of orbitals often changes a share by 10 to 60% of itself."}, "notes": ["Our DFT code projects the states on free atoms' orbitals, made orthogonal by Löwdin's method, and our own script averages over energy, so counts and shares are approximate.", "A shell's centre is the mean energy of the middle 80% of its filled states, over all its element's atoms, and its marks are the means around their 10% and 90% points. Its count includes its share of the bonds, so a formally empty shell has one too.", "What a shell has below the lowest energy that is counted, as in the 2s bands of N, O and F, is left out, so its count can be short.", "Energies are from the valence-band top, and states are counted down to −12 eV. A shell may have gaps between its marks, so its centre is a mean and needn't be a level. Weight in a distant band can pull a mark far out, and the centre too.", "The U lowers the filled states of the shell that it acts on and raises the empty ones, so these figures depend on its size.", "The shares of the highest filled and the lowest empty state are means over any states that are degenerate with them. Those within 0.3 eV can differ, since a flatter band nearby can outweigh that state.", "The rest of the states lies in shells that aren't named, such as most elements' outer s, or in no orbital, as between the atoms. Most metals' empty p shells aren't projected on, so their neighbours' counts and shares take in part of that weight.", "The remaining notes are on the crystal's structure and ground state.", "In our tests on five chlorides and bromides, the gap in r²SCAN with a U was up to 1.5 eV too narrow. We have tested no fluoride, whose gap may be several eV too narrow.", "r²SCAN+U can choose the wrong magnetic order, or give one to a crystal that really has none."], "structure": {"cell": {"a": 8.162}, "sites": [["Zr", "4a", 0, 0, 0], ["V", "4b", 0.5, 0.5, 0.5], ["F", "24e", 0.2467, 0, 0]], "relaxed_in": "r²SCAN+U (U = 1 eV on V)", "starting_structure": "a measured one from the Crystallography Open Database"}, "values": {"filled_shells": {"Zr 4d": {"electrons_per_atom": 1.5, "centre_eV": -7.45, "lower_mark_eV": -8.4, "upper_mark_eV": -5.4}, "V 3d": {"electrons_per_atom": 3.3, "centre_eV": -0.75, "lower_mark_eV": -6.9, "upper_mark_eV": 0.0}, "F 2p": {"electrons_per_atom": 5.6, "centre_eV": -6.49, "lower_mark_eV": -8.0, "upper_mark_eV": -5.5}}, "shares_within_0.3_eV_of_the_valence_band_top_percent": {"V 3d": 91, "F 2p": 6, "Zr 4d": 2}, "shares_within_0.3_eV_of_the_conduction_band_bottom_percent": {"Zr 4d": 80, "F 2p": 14, "V 3d": 2, "the rest": 4}, "shares_of_the_highest_filled_state_percent": {"V 3d": 92, "F 2p": 8}, "shares_of_the_lowest_empty_state_percent": {"Zr 4d": 76, "F 2p": 10, "V 3d": 9, "the rest": 5}}, "ground_state": {"method": "r²SCAN+U", "program": "our DFT code", "energy_above_hull_meV_per_atom": 2, "magnetic_order": "antiferromagnetic"}, "run_times": {"this_property": ["Our DFT code, r²SCAN+U single point with density of states (16 atoms, 75 k-points, 700-point k-mesh for the density of states, spin-polarised): 26 s on 16 vCPUs (AMD EPYC)."]}}